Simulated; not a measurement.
{"formula": "CsRb3Os2O8", "space_group": "P-3m1", "property": "Bader charges", "method": {"name": "r²SCAN, with Bader's analysis of the density", "program": "our DFT code", "known_error": "In our tests on over 100 crystals, our DFT code's and VASP's mean charges of an element differed by 0.01 e in the median, and by about 0.3 e at most, in perchlorates, where our DFT code's match a calculation with all the electrons."}, "notes": ["A Bader charge is not an oxidation state: in a salt it's usually smaller, and in an alloy it also counts how the atoms share the space.", "Our own script averages the atoms' charges, and gives any maximum of the density on a bond between two like atoms of a non-metal or metalloid to those atoms.", "The values leave out spin–orbit coupling.", "The remaining notes are on the crystal's structure and ground state.", "With spin–orbit coupling a gap in r²SCAN is usually too narrow, so it needn't be nearer the real one than the gap without.", "The magnetic orders were compared without spin–orbit coupling, which is strong on Os, and can change which is lowest.", "r²SCAN can choose the wrong magnetic order, or give one to a crystal that really has none."], "caution": "The crystal's structure or ground state is in some doubt; see the notes after the results.", "structure": {"cell": {"a": 6.327, "c": 8.915}, "sites": [["Cs", "1a", 0, 0, 0], ["Rb", "1b", 0, 0, 0.5], ["Rb", "2d", "1/3", "2/3", 0.1919], ["Os", "2d", "1/3", "2/3", 0.6856], ["O", "2d", "1/3", "2/3", 0.487], ["O", "6i", 0.1819, 0.8181, 0.7637]], "relaxed_in": "r²SCAN", "starting_structure": "a calculated one from the Alexandria database"}, "values": {"mean_charges_e": {"Cs": 0.88, "Rb": 0.89, "Os": 2.3, "O": -1.02}, "mean_basin_volumes_Å3": {"Cs": 34.7, "Rb": 28.5, "Os": 14.7, "O": 19.5}}, "ground_state": {"method": "r²SCAN", "program": "our DFT code", "energy_above_hull_meV_per_atom": 89, "magnetic_order": "antiferromagnetic"}, "notes_on_the_results": {"notes": ["The remaining notes are on the crystal's structure and ground state.", "Without a U, the gap in r²SCAN of a compound with moments on an open d shell can be several times too narrow."]}, "run_times": {"this_property": ["Our DFT code, r²SCAN single point with Bader charges (28 atoms, 72 k-points, spin-polarised): 51 s on 16 vCPUs (Intel Xeon)."]}}